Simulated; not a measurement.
{"formula": "Nb5Ga3", "space_group": "I4/mcm", "property": "relaxed structure and ground state", "method": {"name": "r²SCAN", "program": "dft", "in_general": "The crystal is relaxed with density functional theory in a plane-wave PAW code, using r²SCAN, a meta-GGA functional, with spin. DFT starts from a learned potential's guess (PET-MAD or PET-OMat) where that lies near the starting structure, and from the starting structure too where the guess goes far. A few collinear magnetic orders are tried wherever a moment survives, and the relaxation keeps the starting symmetry unless such an order lowers it. All this is at 0 K, for perfectly ordered crystals, without zero-point energy, spin–orbit coupling, a Hubbard U or long-range dispersion forces."}, "structure": {"cell": {"a": 10.319, "c": 5.053}, "sites": [["Nb", "4b", 0, 0.5, 0.25], ["Nb", "16k", 0.0759, 0.2207, 0], ["Ga", "4a", 0, 0, 0.25], ["Ga", "8h", 0.1652, 0.6652, 0]], "relaxed_in": "r²SCAN", "starting_structure": "a calculated one from the Alexandria database", "before_relaxation": {"space_group": "I4/mcm", "cell": {"a": 10.311, "c": 5.068}, "sites": [["Nb", "4b", 0, 0.5, 0.25], ["Nb", "16k", 0.0754, 0.2207, 0], ["Ga", "4a", 0, 0, 0.25], ["Ga", "8h", 0.1652, 0.6652, 0]]}}, "values": {"volume_Å3_per_atom": 16.81, "density_g_per_cm3": 8.32, "formation_energy_eV_per_atom": -0.411, "cohesive_energy_eV_per_atom": 5.5, "band_gap_eV": 0.0, "magnetic_order": "none"}, "notes_on_the_results": {"notes": ["Relaxed Nb₅Ga₃: space group I4/mcm, 16 atoms in the primitive cell, 16.81 Å³ per atom, 8.32 g/cm³", "Neighbours: Nb1 has 10 Nb (2 at 2.53 and 8 at 3.24 Å) and 4 Ga at 2.72 Å. Nb2 has 6 Ga at 2.72 to 2.94 Å and 9 Nb at 2.97 to 3.41 Å. Ga1 has 2 Ga at 2.53 Å and 8 Nb at 2.72 Å. Ga2 has 10 Nb at 2.72 to 2.94 Å.", "Formation energy: −0.411 eV per atom, from bcc Nb (space group Im-3m) and α-Ga (space group Cmce).", "Magnetism: no moments. No lower state came from starting with parallel or opposed spins.", "Band gap (r²SCAN): none, so it is a metal. The density of states at the Fermi level, averaged over about 0.1 eV, is 0.52 per eV per atom."]}, "run_times": {"this_calculation": ["The learned potential PET-MAD, first guess at the structure, which DFT may not use (16 atoms): 9 s on 4 vCPUs (Intel Xeon).", "r²SCAN single point, 6 runs (16 atoms): from 9 s (160 k-points, light settings) to 20 s (160 k-points, spin-polarised, light settings) on 4 vCPUs (AMD EPYC), summing to 1.7 min.", "r²SCAN single point, 5 runs (spin-polarised, light settings): from 10 s to 19 s (both of those: 16 atoms, 160 k-points) on 16 vCPUs (AMD EPYC), summing to 76 s.", "r²SCAN relaxation (16 atoms, 160 k-points, 5 steps): 42 s on 16 vCPUs (Intel Xeon).", "r²SCAN single point with band energies (16 atoms, 160 k-points, bands at 129 k-points): 14 s on 16 vCPUs (Intel Xeon).", "Together these used 42 vCPU-minutes."]}}